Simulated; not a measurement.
{"formula": "Ti5VNi4", "space_group": "Pmma", "property": "Bader charges", "method": {"name": "r²SCAN, with Bader's analysis of the density", "program": "our DFT code", "known_error": "In our tests on over 100 crystals, our DFT code's and VASP's mean charges of an element differed by 0.01 e in the median, and by about 0.3 e at most, in perchlorates, where our DFT code's match a calculation with all the electrons."}, "notes": ["Sites are numbered by element in the order of the structure's list, and are given only where an element's atoms differ by 0.05 e or more.", "A Bader charge is not an oxidation state: in a salt it's usually smaller, and in an alloy it also counts how the atoms share the space.", "Our own script averages the atoms' charges, and gives any maximum of the density on a bond between two like atoms of a non-metal or metalloid to those atoms.", "Electrons between the atoms, as in an electride, count as an atom's unless the density has a maximum there.", "The remaining notes are on the crystal's structure and ground state.", "r²SCAN can give a metal moments that are too large, or that the real one lacks, and can choose the wrong order."], "caution": "The crystal's structure or ground state is in some doubt; see the notes after the results.", "values": {"mean_charges_e": {"Ti": 1.16, "V": -0.51, "Ni": -1.33}, "charges_of_unlike_sites_e": {"Ti1": 1.26, "Ti2": 1.27, "Ti3": 1.01, "Ni1": -1.27, "Ni2": -1.38}, "mean_basin_volumes_Å3": {"Ti": 10.8, "V": 17.2, "Ni": 16.6}}, "structure": {"cell": {"a": 4.241, "b": 14.123, "c": 4.589}, "sites": [["Ti", "2e", 0.25, 0, 0.2154], ["Ti", "4k", 0.25, 0.1914, 0.2193], ["Ti", "4k", 0.25, 0.3876, 0.2273], ["V", "2f", 0.25, 0.5, 0.7245], ["Ni", "4k", 0.25, 0.0961, 0.6812], ["Ni", "4k", 0.25, 0.2882, 0.684]], "relaxed_in": "r²SCAN", "starting_structure": "a calculated one from the Alexandria database"}, "ground_state": {"method": "r²SCAN", "program": "our DFT code", "energy_above_hull_meV_per_atom": 32, "magnetic_order": "antiferromagnetic"}, "notes_on_the_results": {"notes": ["The remaining notes are on the crystal's structure and ground state.", "The crystal's relaxation began in space group P4/mmm with 10 atoms in the primitive cell, and didn't keep that symmetry.", "The pattern of the opposed spins is in doubt, since the order that was lowest in rougher runs seems to lack a change of structure by which the ground state gained."]}, "run_times": {"this_property": ["Our DFT code, r²SCAN single point with Bader charges (40 atoms, 200 k-points, spin-polarised): 5.3 min on 16 vCPUs (AMD EPYC)."]}}